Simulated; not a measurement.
{"material": "La₃Sn₇ on α-Ga₂O₃(0001)", "family": "contacts to zinc oxide and gallium oxide", "design": {"semiconductor": "alpha-Ga2O3", "face": "(0001)", "contact": "La3Sn7"}, "name": "La₃Sn₇ on α-Ga₂O₃(0001)", "semiconductor": "alpha-Ga2O3", "semiconductor_face": "(0001)", "contact": "La3Sn7", "contact_structure": "relaxed from COD 1563210", "contact_space_group": "Cmmm", "spin": "none, so any magnetic order is left out", "terminating_element": null, "segregated_element": null, "method": "Periodic cells of alternating semiconductor and contact, each with two interfaces and its own orientation of the contact, which takes the strain. The learned potential PET-MAD chose each cell's endings and arrangement. Our DFT code then relaxed all but the semiconductor's middle in r²SCAN (PAW, 480 eV). A barrier joins r²SCAN's Fermi level to the bulk's HSE06 band edges through the electrostatic potential in that middle, with spin–orbit coupling in the valence edge. It and the interface energy are means of the cell's two interfaces. The interface energy is against the bulk semiconductor and the strained contact, whose strain energy is the learned potential's, at the chemical potentials given, which are in the middle of any range that is left free, and against the pure element for any added atoms. That with no reservoir has each cell at the potentials that favour it least, of those that the two crystals allow. A relaxation has settled once its forces are under 0.12 eV/Å and the next step promises under 0.03 eV, or once they are under 0.35 eV/Å and two steps have gained under 0.03 eV.", "check_against_measurements": {"summary": "This method failed its comparison with measurements on such contacts. Against published electron barriers of 28 contacts on ZnO and β-Ga₂O₃, it was 0.57 eV off (root mean square), and 0.28 eV too low on average. The difference between two contacts was 0.75 eV off, which is worse than the 0.25 eV of predicting none, as it makes barriers vary with the metal far more than measured ones do. Compounds and interface energies are unchecked. That comparison came before the search was made to favour stoichiometric faces, and a rerun of most of its cases was still worse than predicting none. The calculated gaps of ZnO and β-Ga₂O₃ are only 2.50 and 4.19 eV, against a measured 3.35 (as quoted in Allen's thesis, University of Canterbury, 2008) and 4.88 (as quoted by Mock et al., Physical Review B 96, 245205, 2017), so hole barriers are probably too low. So these values are this method's, and aren't known to be a real contact's.", "properties": {}}, "notes": ["every interface is clean and at 0 K; the search lets the outer 3 to 4 Å of each crystal mix, which for a reactive metal can take up most or all of the contact, as that may be only 11 Å thick", "the search is short and can miss the lowest arrangement, and the barriers have no image lowering or band bending", "the k-mesh is shifted to leave out the zone's centre, so states at a band's very edge aren't sampled; a negative barrier means that the Fermi level lies in the band, and its size is rough", "VASP supplied the band edges' small steps from the k-mesh to the true extrema, and the spin–orbit shift", "in choosing the cells, any more or less O than a stoichiometric face has was priced at whichever end of the semiconductor's range of chemical potentials favours it least"], "caution": "Some of these results are doubtful; see the notes after them.", "electron_barrier_eV": 0.08, "hole_barrier_eV": 4.55, "hse06_band_gap_eV": 4.62, "interface_energy_J_per_m2": -1.05, "interface_energy_with_no_reservoir_J_per_m2": 0.24, "values_are": "means over the cells", "cells_without_a_result": 0, "barrier_standard_error_eV": 0.27, "barrier_standard_error_is": "from the 0.27 eV by which such a contact's cells usually scatter", "chemical_potentials_against_the_elements_eV": {"Ga": -2.59, "O": -1.72, "La": -1.26, "Sn": -0.54}, "cells": [{"contact_face": "(010)", "contact_strains_percent": [6.2, -5.8], "area_angstrom2": 43.0, "formula": "Ga40La10O62Sn17", "electron_barrier_eV": 0.08, "hole_barrier_eV": 4.55, "interface_energy_J_per_m2": -1.05, "rough_electron_barriers_at_the_semiconductors_upper_and_lower_faces_from_the_field_in_its_middle_eV": [0.24, -0.09], "k_mesh": [6, 4, 1], "largest_force_eV_per_angstrom": 0.065, "relaxation_settled": true, "thickest_mixed_layer_angstrom": 0.1, "contact_atoms": 27, "contact_atoms_over_3.6_angstrom_from_the_semiconductors": 21, "structure_from_the_learned_potential": {"lattice_angstrom": [[4.984, 0.0, 0.0], [0.0, 8.633, 0.0], [-0.219, 1.147, 41.857]], "species": ["Sn", "Sn", "Sn", "Sn", "La", "O", "La", "Ga", "Ga", "O", "O", "O", "O", "O", "O", "Ga", "Ga", "Ga", "Ga", "O", "O", "O", "O", "O", "O", "Ga", "Ga", "Ga", "Ga", "O", "O", "O", "O", "O", "O", "Ga", "Ga", "Ga", "Ga", "O", "O", "O", "O", "O", "O", "Ga", "Ga", "Ga", "Ga", "O", "O", "O", "O", "O", "O", "Ga", "Ga", "Ga", "Ga", "O", "O", "O", "O", "O", "O", "Ga", "Ga", "Ga", "Ga", "O", "O", "O", "O", "O", "O", "Ga", "Ga", "Ga", "Ga", "O", "O", "O", "O", "O", "O", "Ga", "Ga", "Ga", "Ga", "O", "O", "O", "O", "O", "O", "Ga", "Ga", "Ga", "Ga", "O", "O", "O", "O", "O", "O", "Ga", "Ga", "La", "O", "La", "Sn", "Sn", "Sn", "La", "La", "Sn", "Sn", "Sn", "Sn", "Sn", "Sn", "La", "La", "Sn", "Sn", "Sn", "Sn", "La", "La"], "cartesian_positions_angstrom": [[4.975, 0.91, -15.826], [-0.006, 5.209, -14.679], [-0.005, 0.366, -13.08], [0.022, 3.156, -12.376], [5.118, 6.201, -11.145], [2.415, 7.175, -11.17], [2.508, 1.141, -11.007], [4.984, 2.956, -9.694], [2.527, 7.119, -9.3], [4.153, 4.512, -9.084], [1.766, 2.754, -9.079], [4.063, 1.417, -9.065], [1.491, 5.646, -9.041], [4.336, 7.183, -9.055], [1.703, 0.109, -8.962], [2.5, 4.266, -8.144], [0.007, 0.06, -8.051], [2.494, 1.46, -7.628], [0.012, 5.73, -7.635], [3.245, 5.674, -6.84], [3.268, 3.004, -6.792], [3.455, 0.008, -6.782], [0.977, 4.296, -6.786], [0.772, 7.3, -6.782], [0.776, 1.332, -6.75], [0.002, 2.883, -5.889], [2.492, 7.193, -5.884], [4.989, 0.0, -5.274], [2.482, 4.315, -5.31], [1.744, 8.504, -4.514], [4.22, 1.572, -4.519], [1.515, 2.875, -4.514], [4.225, 4.202, -4.537], [1.733, 5.882, -4.524], [4.008, 7.188, -4.523], [2.492, 1.439, -3.657], [0.0, 5.755, -3.657], [0.0, 2.878, -3.064], [2.492, 7.194, -3.064], [0.757, 4.445, -2.24], [3.249, 2.75, -2.24], [0.979, 1.439, -2.24], [3.249, 0.128, -2.24], [0.757, 7.066, -2.24], [3.471, 5.755, -2.24], [2.492, 4.316, -1.417], [0.0, 0.0, -1.417], [2.492, 1.439, -0.823], [0.0, 5.755, -0.823], [4.228, 1.311, 0.0], [1.736, 3.006, 0.0], [4.005, 4.316, 0.0], [1.736, 5.627, 0.0], [4.228, 7.322, 0.0], [1.513, 8.633, 0.0], [0.0, 2.878, 0.823], [2.492, 7.194, 0.823], [2.492, 4.316, 1.417], [4.984, 8.633, 1.417], [3.249, 5.884, 2.24], [0.757, 4.188, 2.24], [3.471, 2.878, 2.24], [0.757, 1.567, 2.24], [3.249, 8.505, 2.24], [0.979, 7.194, 2.24], [0.0, 5.755, 3.064], [2.492, 1.439, 3.064], [0.0, 2.878, 3.657], [2.492, 7.194, 3.657], [1.728, 2.747, 4.513], [4.235, 4.442, 4.512], [1.516, 5.761, 4.514], [4.223, 7.065, 4.512], [1.742, 0.125, 4.514], [4.006, 1.446, 4.513], [2.494, 4.314, 5.282], [4.985, 8.636, 5.287], [0.002, 5.758, 5.894], [2.491, 1.439, 5.898], [3.257, 5.631, 6.756], [3.244, 3.007, 6.758], [0.75, 7.325, 6.763], [0.758, 1.311, 6.762], [3.468, 8.634, 6.768], [0.977, 4.326, 6.767], [2.487, 7.189, 7.51], [4.98, 2.882, 7.522], [2.492, 4.332, 8.118], [0.002, 8.634, 8.131], [1.544, 2.871, 9.011], [1.741, 8.551, 9.021], [1.738, 5.896, 9.024], [4.226, 1.544, 9.027], [4.181, 4.229, 9.049], [4.07, 7.213, 9.071], [2.503, 1.439, 9.894], [0.023, 5.773, 9.978], [2.511, 7.265, 10.278], [0.016, 2.866, 10.298], [0.708, 4.392, 11.183], [3.317, 2.718, 11.239], [0.936, 1.511, 11.334], [3.402, 5.908, 11.334], [0.914, 7.089, 11.368], [3.193, 0.079, 11.402], [2.5, 4.331, 11.468], [4.978, 8.616, 11.883], [2.365, 1.941, 13.36], [2.423, 4.23, 13.418], [2.283, 6.487, 13.501], [4.829, 8.545, 14.551], [4.864, 6.229, 16.207], [4.867, 2.237, 16.14], [2.374, 4.207, 16.937], [2.355, 8.577, 16.977], [4.862, 4.178, 19.267], [4.855, 8.573, 19.216], [2.354, 6.368, 19.352], [2.351, 2.101, 19.444], [4.881, 6.366, 21.38], [4.876, 2.074, 21.635], [2.394, 8.51, 21.904], [2.396, 4.261, 22.011], [2.391, 6.413, 24.559], [2.286, 2.016, 24.361], [4.862, 8.296, 24.324], [4.865, 4.499, 24.384], [2.262, 8.533, 27.018], [2.277, 4.17, 27.046]]}, "structure_relaxed_in_r2scan": {"lattice_angstrom": [[4.984, 0.0, 0.0], [0.0, 8.633, 0.0], [-0.121, 1.33, 42.361]], "species": ["Sn", "Sn", "Sn", "Sn", "La", "O", "La", "Ga", "Ga", "O", "O", "O", "O", "O", "O", "Ga", "Ga", "Ga", "Ga", "O", "O", "O", "O", "O", "O", "Ga", "Ga", "Ga", "Ga", "O", "O", "O", "O", "O", "O", "Ga", "Ga", "Ga", "Ga", "O", "O", "O", "O", "O", "O", "Ga", "Ga", "Ga", "Ga", "O", "O", "O", "O", "O", "O", "Ga", "Ga", "Ga", "Ga", "O", "O", "O", "O", "O", "O", "Ga", "Ga", "Ga", "Ga", "O", "O", "O", "O", "O", "O", "Ga", "Ga", "Ga", "Ga", "O", "O", "O", "O", "O", "O", "Ga", "Ga", "Ga", "Ga", "O", "O", "O", "O", "O", "O", "Ga", "Ga", "Ga", "Ga", "O", "O", "O", "O", "O", "O", "Ga", "Ga", "La", "O", "La", "Sn", "Sn", "Sn", "La", "La", "Sn", "Sn", "Sn", "Sn", "Sn", "Sn", "La", "La", "Sn", "Sn", "Sn", "Sn", "La", "La"], "cartesian_positions_angstrom": [[4.984, 1.131, -16.054], [-0.005, 5.332, -14.615], [-0.003, 0.412, -13.282], [-0.0, 3.205, -12.349], [5.136, 6.349, -11.276], [2.432, 7.238, -11.144], [2.493, 1.145, -11.078], [4.969, 2.945, -9.709], [2.528, 7.13, -9.298], [4.162, 4.478, -8.988], [1.741, 2.754, -9.008], [4.041, 1.407, -9.003], [1.511, 5.661, -8.992], [4.325, 7.162, -9.001], [1.696, 0.108, -8.934], [2.492, 4.264, -8.127], [0.004, 0.053, -8.043], [2.495, 1.46, -7.652], [0.005, 5.725, -7.658], [3.254, 5.662, -6.763], [3.254, 2.994, -6.733], [3.452, 0.013, -6.733], [0.975, 4.309, -6.732], [0.762, 7.298, -6.733], [0.777, 1.321, -6.711], [0.001, 2.881, -5.895], [2.49, 7.193, -5.884], [4.987, -0.002, -5.286], [2.486, 4.318, -5.317], [1.736, 8.5, -4.477], [4.228, 1.568, -4.482], [1.512, 2.88, -4.479], [4.222, 4.192, -4.491], [1.738, 5.883, -4.484], [4.005, 7.196, -4.481], [2.492, 1.439, -3.657], [0.0, 5.755, -3.657], [0.0, 2.878, -3.064], [2.492, 7.194, -3.064], [0.757, 4.445, -2.24], [3.249, 2.75, -2.24], [0.979, 1.439, -2.24], [3.249, 0.128, -2.24], [0.757, 7.066, -2.24], [3.471, 5.755, -2.24], [2.492, 4.316, -1.417], [0.0, 0.0, -1.417], [2.492, 1.439, -0.823], [0.0, 5.755, -0.823], [4.228, 1.311, 0.0], [1.736, 3.006, 0.0], [4.005, 4.316, 0.0], [1.736, 5.627, 0.0], [4.228, 7.322, 0.0], [1.513, 8.633, 0.0], [0.0, 2.878, 0.823], [2.492, 7.194, 0.823], [2.492, 4.316, 1.417], [4.984, 8.633, 1.417], [3.249, 5.884, 2.24], [0.757, 4.188, 2.24], [3.471, 2.878, 2.24], [0.757, 1.567, 2.24], [3.249, 8.505, 2.24], [0.979, 7.194, 2.24], [0.0, 5.755, 3.064], [2.492, 1.439, 3.064], [0.0, 2.878, 3.657], [2.492, 7.194, 3.657], [1.734, 2.746, 4.476], [4.23, 4.445, 4.476], [1.512, 5.753, 4.478], [4.228, 7.066, 4.476], [1.736, 0.129, 4.48], [4.002, 1.437, 4.476], [2.493, 4.312, 5.292], [4.982, 8.634, 5.298], [0.0, 5.755, 5.9], [2.486, 1.435, 5.905], [3.245, 5.626, 6.704], [3.249, 3.004, 6.709], [0.756, 7.326, 6.716], [0.745, 1.308, 6.715], [3.468, 8.624, 6.72], [0.974, 4.311, 6.718], [2.491, 7.181, 7.522], [4.974, 2.879, 7.537], [2.48, 4.316, 8.122], [-0.0, 8.628, 8.135], [1.535, 2.843, 8.952], [1.742, 8.536, 8.962], [1.721, 5.888, 8.954], [4.21, 1.542, 8.972], [4.19, 4.213, 8.974], [4.041, 7.19, 8.989], [2.492, 1.417, 9.922], [0.01, 5.771, 9.973], [2.497, 7.247, 10.271], [0.008, 2.841, 10.292], [0.713, 4.374, 11.106], [3.306, 2.723, 11.191], [0.944, 1.487, 11.274], [3.398, 5.877, 11.258], [0.88, 7.077, 11.267], [3.222, 0.073, 11.296], [2.483, 4.32, 11.492], [4.991, 8.597, 11.923], [2.403, 1.936, 13.44], [2.427, 4.218, 13.368], [2.371, 6.446, 13.622], [4.886, 8.537, 14.583], [4.881, 6.056, 16.0], [4.892, 2.388, 15.938], [2.39, 4.197, 17.146], [2.38, 8.583, 17.04], [4.873, 4.151, 19.444], [4.869, 8.581, 19.357], [2.381, 6.457, 19.55], [2.386, 1.993, 19.625], [4.866, 6.413, 21.49], [4.869, 2.007, 21.686], [2.37, 8.48, 22.361], [2.373, 4.249, 22.058], [2.378, 6.305, 24.941], [2.373, 2.211, 24.656], [4.869, 8.447, 24.814], [4.869, 4.734, 24.378], [2.369, 8.732, 27.235], [2.37, 4.461, 27.683]]}}], "notes_on_the_results": {"notes": ["at electron barriers under 0.27 eV the Fermi level is inside r²SCAN's own conduction band, whose electrons may hold the barrier up", "a negative interface energy may mean that the two crystals gain by reacting, or may come from where a free chemical potential was put in its range. The barrier is that of the arrangements found, and another search could give a different one", "the search could add or remove atoms at the chemical potentials given, as if from a reservoir, and the interface energy includes what that gained; had the two crystals been their only source, with pure elements left over, the same cells would give 0.24 J/m², or less if those elements reacted in turn"]}, "run_times": ["structure search with the learned potential PET-MAD (129 atoms): 611 s on 16 vCPUs (AMD EPYC).", "r²SCAN relaxation in our DFT code (129 atoms): 279 s on 16 vCPUs (AMD EPYC).", "r²SCAN single point in our DFT code (129 atoms): 435 s on 16 vCPUs (AMD EPYC)."]}